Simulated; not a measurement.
{"series": "Core levels after adsorption of the dimethylaminosilanes on α-cristobalite SiO₂(101) with 4.9 single silanols per nm²", "what_changes": "the number of amino groups", "about": "These values are gathered from the members' own records, and the series may have further members that aren't given here. A pair of members is compared in the methods that have both. The methods disagree on it if two put it in opposite orders, each by more than any stated margin, and it's otherwise too close to tell if one is within that margin. Signs are counted likewise. A percentage is null where the mean size is within the margin. Agreement between methods doesn't show that they're right.", "quantities": [{"quantity": "Si 2p3/2 binding energy from the clean face's vacuum level, in eV", "methods_and_checks": ["Plane-wave PAW DFT in VASP 6.6.1, as the difference of total energies with and without a core hole, corrected on a surface for the hole's periodic images. Each functional takes the same structure, which r²SCAN+rVV10 in our DFT code relaxed, mostly from a learned potential's proposal. Each element's binding energies are tied to one measured line, so the functionals' agreement on their size shows little, and it's their changes between members that test them. The runs have a frozen core, and on our test molecules r²SCAN's 2p shifts of Al, Si, P and S were on average 6 to 7% larger than all-electron PySCF's, by up to 0.6 eV, and some metals' were off by as large a share or more. A small shift whose initial- and final-state parts nearly cancel can be off by a larger one. A member with unlike atoms of an element gives the sort that its note names. Unless the quantity names an element, that atom can be of another element from one member to the next, as the one that binds comes first. Outside metals each face has its own zero, its vacuum level, so a change of binding energy between faces includes that of their potentials, and spectra wouldn't show it as it stands. Members can differ in their site and coverage, and their own records have the known errors."], "members": [{"member": "SiH3(NMe2)", "note": "2p3/2 of Si in SiH3(NMe2) (which has no bond to the surface), bonded to 3 H and N; its sort is unchecked against measurements", "r²SCAN": 106.85, "HSE06": 106.86, "PBEsol": 106.77}, {"member": "SiH2(NMe2)2", "note": "2p3/2 of Si in SiH2(NMe2)2 (which has no bond to the surface), bonded to 2 H and 2 N; its sort is unchecked against measurements", "r²SCAN": 106.83, "HSE06": 106.88, "PBEsol": 106.74}, {"member": "SiH(NMe2)3", "note": "2p3/2 of Si in SiH(NMe2)3 (which has no bond to the surface), bonded to H and 3 N; its sort is unchecked against measurements", "r²SCAN": 106.23, "HSE06": 106.27, "PBEsol": 106.13}], "agreement": {"margin": 0.1, "all methods": {"on_each_member's_sign": {"agree": 3, "disagree": 0}, "on_each_pair's_order": {"agree": 2, "disagree": 0, "too_close_to_tell": 1}}, "HSE06 against r²SCAN": {"on_each_member's_sign": {"agree": 3, "disagree": 0}, "on_each_pair's_order": {"agree": 2, "disagree": 0, "too_close_to_tell": 1}, "mean_difference": 0.0333, "mean_absolute_difference_as_percent_of_the_mean_size": 0.0, "mean_absolute_difference_in_changes_between_members_as_percent_of_their_mean_size": 6.5}, "PBEsol against r²SCAN": {"on_each_member's_sign": {"agree": 3, "disagree": 0}, "on_each_pair's_order": {"agree": 2, "disagree": 0, "too_close_to_tell": 1}, "mean_difference": -0.09, "mean_absolute_difference_as_percent_of_the_mean_size": 0.1, "mean_absolute_difference_in_changes_between_members_as_percent_of_their_mean_size": 3.2}}}, {"quantity": "shift of the named atom's line from the free molecule's, in eV", "methods_and_checks": ["Plane-wave PAW DFT in VASP 6.6.1, as the difference of total energies with and without a core hole, corrected on a surface for the hole's periodic images. Each functional takes the same structure, which r²SCAN+rVV10 in our DFT code relaxed, mostly from a learned potential's proposal. Each element's binding energies are tied to one measured line, so the functionals' agreement on their size shows little, and it's their changes between members that test them. The runs have a frozen core, and on our test molecules r²SCAN's 2p shifts of Al, Si, P and S were on average 6 to 7% larger than all-electron PySCF's, by up to 0.6 eV, and some metals' were off by as large a share or more. A small shift whose initial- and final-state parts nearly cancel can be off by a larger one. A member with unlike atoms of an element gives the sort that its note names. Unless the quantity names an element, that atom can be of another element from one member to the next, as the one that binds comes first. Outside metals each face has its own zero, its vacuum level, so a change of binding energy between faces includes that of their potentials, and spectra wouldn't show it as it stands. Members can differ in their site and coverage, and their own records have the known errors."], "members": [{"member": "SiH3(NMe2)", "note": "2p3/2 of Si in SiH3(NMe2) (which has no bond to the surface), bonded to 3 H and N; counted from free SiH3(NMe2)'s Si bonded to 3 H and N; its sort is unchecked against measurements", "r²SCAN": 0.14, "HSE06": 0.13, "PBEsol": 0.09}, {"member": "SiH2(NMe2)2", "note": "2p3/2 of Si in SiH2(NMe2)2 (which has no bond to the surface), bonded to 2 H and 2 N; counted from free SiH2(NMe2)2's Si bonded to 2 H and 2 N; its sort is unchecked against measurements", "r²SCAN": 0.49, "HSE06": 0.5, "PBEsol": 0.46}, {"member": "SiH(NMe2)3", "note": "2p3/2 of Si in SiH(NMe2)3 (which has no bond to the surface), bonded to H and 3 N; counted from free SiH(NMe2)3's Si bonded to H and 3 N; its sort is unchecked against measurements", "r²SCAN": 0.07, "HSE06": 0.06, "PBEsol": 0.04}], "agreement": {"margin": 0.1, "all methods": {"on_each_member's_sign": {"agree": 1, "disagree": 0, "too_close_to_tell": 2}, "on_each_pair's_order": {"agree": 2, "disagree": 0, "too_close_to_tell": 1}}, "HSE06 against r²SCAN": {"on_each_member's_sign": {"agree": 2, "disagree": 0, "too_close_to_tell": 1}, "on_each_pair's_order": {"agree": 2, "disagree": 0, "too_close_to_tell": 1}, "mean_difference": -0.00333, "mean_absolute_difference_as_percent_of_the_mean_size": 4.3, "mean_absolute_difference_in_changes_between_members_as_percent_of_their_mean_size": 4.8}, "PBEsol against r²SCAN": {"on_each_member's_sign": {"agree": 1, "disagree": 0, "too_close_to_tell": 2}, "on_each_pair's_order": {"agree": 2, "disagree": 0, "too_close_to_tell": 1}, "mean_difference": -0.0367, "mean_absolute_difference_as_percent_of_the_mean_size": 15.7, "mean_absolute_difference_in_changes_between_members_as_percent_of_their_mean_size": 4.8}}}, {"quantity": "N 1s binding energy from the clean face's vacuum level, in eV", "methods_and_checks": ["Plane-wave PAW DFT in VASP 6.6.1, as the difference of total energies with and without a core hole, corrected on a surface for the hole's periodic images. Each functional takes the same structure, which r²SCAN+rVV10 in our DFT code relaxed, mostly from a learned potential's proposal. Each element's binding energies are tied to one measured line, so the functionals' agreement on their size shows little, and it's their changes between members that test them. The runs have a frozen core, and on our test molecules r²SCAN's 2p shifts of Al, Si, P and S were on average 6 to 7% larger than all-electron PySCF's, by up to 0.6 eV, and some metals' were off by as large a share or more. A small shift whose initial- and final-state parts nearly cancel can be off by a larger one. A member with unlike atoms of an element gives the sort that its note names. Unless the quantity names an element, that atom can be of another element from one member to the next, as the one that binds comes first. Outside metals each face has its own zero, its vacuum level, so a change of binding energy between faces includes that of their potentials, and spectra wouldn't show it as it stands. Members can differ in their site and coverage, and their own records have the known errors."], "members": [{"member": "SiH3(NMe2)", "note": "1s of N in SiH3(NMe2) (which has no bond to the surface), bonded to 2 C and Si; its sort is unchecked against measurements", "r²SCAN": 404.77, "HSE06": 404.81, "PBEsol": 404.92}, {"member": "SiH2(NMe2)2", "note": "1s of N in SiH2(NMe2)2 (which has no bond to the surface), bonded to 2 C and Si; its sort is unchecked against measurements", "r²SCAN": 404.69, "HSE06": 404.72, "PBEsol": 404.82}, {"member": "SiH(NMe2)3", "note": "1s of N in SiH(NMe2)3 (which has no bond to the surface), bonded to 2 C and Si; the mean of 2 at 403.76 and 1 at 404.11 in r²SCAN; its sort is unchecked against measurements", "r²SCAN": 403.88, "HSE06": 403.89, "PBEsol": 404.01}], "agreement": {"margin": 0.1, "all methods": {"on_each_member's_sign": {"agree": 3, "disagree": 0}, "on_each_pair's_order": {"agree": 2, "disagree": 0, "too_close_to_tell": 1}}, "HSE06 against r²SCAN": {"on_each_member's_sign": {"agree": 3, "disagree": 0}, "on_each_pair's_order": {"agree": 2, "disagree": 0, "too_close_to_tell": 1}, "mean_difference": 0.0267, "mean_absolute_difference_as_percent_of_the_mean_size": 0.0, "mean_absolute_difference_in_changes_between_members_as_percent_of_their_mean_size": 3.4}, "PBEsol against r²SCAN": {"on_each_member's_sign": {"agree": 3, "disagree": 0}, "on_each_pair's_order": {"agree": 2, "disagree": 0, "too_close_to_tell": 1}, "mean_difference": 0.137, "mean_absolute_difference_as_percent_of_the_mean_size": 0.0, "mean_absolute_difference_in_changes_between_members_as_percent_of_their_mean_size": 2.2}}}, {"quantity": "C 1s binding energy from the clean face's vacuum level, in eV", "methods_and_checks": ["Plane-wave PAW DFT in VASP 6.6.1, as the difference of total energies with and without a core hole, corrected on a surface for the hole's periodic images. Each functional takes the same structure, which r²SCAN+rVV10 in our DFT code relaxed, mostly from a learned potential's proposal. Each element's binding energies are tied to one measured line, so the functionals' agreement on their size shows little, and it's their changes between members that test them. The runs have a frozen core, and on our test molecules r²SCAN's 2p shifts of Al, Si, P and S were on average 6 to 7% larger than all-electron PySCF's, by up to 0.6 eV, and some metals' were off by as large a share or more. A small shift whose initial- and final-state parts nearly cancel can be off by a larger one. A member with unlike atoms of an element gives the sort that its note names. Unless the quantity names an element, that atom can be of another element from one member to the next, as the one that binds comes first. Outside metals each face has its own zero, its vacuum level, so a change of binding energy between faces includes that of their potentials, and spectra wouldn't show it as it stands. Members can differ in their site and coverage, and their own records have the known errors."], "members": [{"member": "SiH3(NMe2)", "note": "1s of C in SiH3(NMe2) (which has no bond to the surface), bonded to 3 H and N; its sort is unchecked against measurements", "r²SCAN": 291.5, "HSE06": 291.51, "PBEsol": 291.44}, {"member": "SiH2(NMe2)2", "note": "1s of C in SiH2(NMe2)2 (which has no bond to the surface), bonded to 3 H and N; its sort is unchecked against measurements", "r²SCAN": 291.65, "HSE06": 291.67, "PBEsol": 291.6}, {"member": "SiH(NMe2)3", "note": "1s of C in SiH(NMe2)3 (which has no bond to the surface), bonded to 3 H and N; its sort is unchecked against measurements", "r²SCAN": 290.85, "HSE06": 290.85, "PBEsol": 290.78}], "agreement": {"margin": 0.1, "all methods": {"on_each_member's_sign": {"agree": 3, "disagree": 0}, "on_each_pair's_order": {"agree": 3, "disagree": 0}}, "HSE06 against r²SCAN": {"on_each_member's_sign": {"agree": 3, "disagree": 0}, "on_each_pair's_order": {"agree": 3, "disagree": 0}, "mean_difference": 0.01, "mean_absolute_difference_as_percent_of_the_mean_size": 0.0, "mean_absolute_difference_in_changes_between_members_as_percent_of_their_mean_size": 2.5}, "PBEsol against r²SCAN": {"on_each_member's_sign": {"agree": 3, "disagree": 0}, "on_each_pair's_order": {"agree": 3, "disagree": 0}, "mean_difference": -0.06, "mean_absolute_difference_as_percent_of_the_mean_size": 0.0, "mean_absolute_difference_in_changes_between_members_as_percent_of_their_mean_size": 2.5}}}]}